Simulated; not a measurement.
{"formula": "AgAlTe2", "space_group": "Pmn2_1", "property": "refractive index and optical absorption", "method": {"name": "r²SCAN+rVV10 by independent particles, moved to HSE06's gap, without excitons, local fields, phonons or spin–orbit coupling", "program": "dft", "known_error": "In our tests on 54 crystals with direct gaps over 1.2 eV, it missed the refractive index measured below the gap by 3% on average, while Abbe numbers were about a quarter too high, and absorption near the edge was often only half the measured."}, "notes": ["If p, d or f levels of Te form a band edge, spin–orbit coupling mixes them, which can shrink the spread between polarisations.", "The onsets share the error of HSE06's gap. In our tests on 80 compounds of Cu or Ag, HSE06 missed the measured gap by 0.35 eV on average, and was usually too narrow.", "The remaining notes are on the crystal's structure and ground state.", "r²SCAN+rVV10 puts Cu's and Ag's filled d levels too high, so such a compound's gap is typically 0.6 to 1.1 eV too narrow, and can close."], "caution": "Some of these results are doubtful; see the notes after them.", "values": {"refractive_index_at_long_wavelengths": 2.93, "electronic_permittivity": 8.57, "refractive_index_at_589_nm": 3.36, "refractive_index_at_589_nm_by_polarisation": {"along a": 3.07, "along b": 3.5, "along c": 3.5}, "birefringence_at_long_wavelengths": 0.054, "birefringence_at_589_nm": 0.429, "abbe_number": null, "onset_of_direct_absorption_at_1_per_μm_eV": 0.93, "onset_above_band_gap_eV": 0.25, "onset_of_direct_absorption_at_10_per_μm_eV": 2.11, "direct_absorption_at_589_nm_per_μm": 9.9, "efficiency_of_an_ideal_solar_cell_0.5_μm_thick_by_direct_absorption_percent": 16.5}, "structure": {"cell": {"a": 4.399, "b": 8.867, "c": 6.255}, "sites": [["Ag", "2a", 0, 0.1382, 0], ["Al", "2a", 0, 0.6304, 0.0398], ["Te", "2a", 0, 0.3835, 0.2838], ["Te", "2a", 0, 0.8753, 0.2414]], "relaxed_in": "r²SCAN+rVV10", "starting_structure": "a calculated one from the Alexandria database"}, "ground_state": {"method": "r²SCAN+rVV10", "program": "dft", "energy_above_hull_meV_per_atom": 82, "magnetic_order": "none"}, "notes_on_the_results": {"notes": ["Every transition is moved up by 0.33 eV, which makes the least direct gap 0.79 eV, as in HSE06. The band gap in HSE06 is 0.68 eV, and without phonons nothing is absorbed between the two.", "The transition across r²SCAN+rVV10's least direct gap, at Γ, is allowed: its Kane energy 2|p|²/m is 1.15 eV, as a mean over polarisations (3.4 along a, 0.00 along b and 0.00 along c).", "Some polarisation reaches 1 per μm at 0.81 eV, and at 1.68 eV all of them do, a spread of 0.87 eV. By axis, it is first reached at 0.81 eV along a, 1.68 eV along b and 1.40 eV along c.", "Up to 8 eV, the mean ε₂, smoothed, has peaks of 0.72 at 1.1 eV, 12 at 4.6 eV and 10 at 5.8 eV.", "Light of 589 nm lies above the direct gap, so the index there is the real part of a complex one, which we haven't tested and which can change fast with the wavelength. The mean index rises by 0.1913 from 656 to 486 nm, for an Abbe number of 12.3, which doesn't count, since the crystal absorbs at or near those wavelengths.", "Sunlight (AM1.5G) offers 61.1 mA/cm² above the band gap of 0.68 eV, of which a film 500 nm thick on a mirror, with no reflection at its front, absorbs 45.1 by direct transitions. With only the radiative loss of a perfect absorber with that gap, a film's efficiency would be 16.5%.", "Spin–orbit coupling, which is left out, narrows the least direct gap by 0.06 eV, and may move the onsets by as much.", "The remaining notes are on the crystal's structure and ground state.", "The crystal lies 82 meV per atom above another structure of this formula, a measured one (COD 1509169) in space group I-42d."]}, "run_times": {"this_property": ["HSE06 single point with band energies (8 atoms, 90 k-points, bands at 4 k-points): 37 s on 16 vCPUs (AMD EPYC).", "HSE06 single point (8 atoms, 90 k-points): 75 s on 16 vCPUs (AMD EPYC).", "r²SCAN+rVV10 single point with independent-particle optics, 2 runs (8 atoms, 140 k-points): 39 s (1 k-point for the optics, 12 empty bands) and 5.5 min (44 empty bands) on 4 vCPUs (AMD EPYC).", "Together these used 54 vCPU-minutes."]}}